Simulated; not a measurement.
{"formula": "La7Sn3N2", "space_group": "Cmmm", "property": "relaxed structure and formation energy", "method": {"name": "r²SCAN", "program": "dft", "known_error": "On alloys and other crystals with few anions or none in our tests, it missed measured formation enthalpies by 0.05 eV per atom and volumes by 1.5% on average. Its competing phases and elements may have used any of our builds. Put on one zero, their energies agreed within 0.13 meV per atom in nine of ten, but about one magnetic run in fifty ended in another state."}, "notes": ["A learned potential took the relaxation's first steps, and DFT finished it. No distortion of lower symmetry was looked for, except any that an order of spins or orbitals brings, so the crystal may be unstable against one.", "The values with spin–orbit coupling rest on a further run, with no atom moved. All the others leave it out.", "The hull is built from a list of measured and predicted phases of these elements, in the same method. Most of those were relaxed by a learned potential and then loosely by DFT, which in a few left the potential's cell as it was.", "The states at the Fermi level are averaged over about 0.1 eV.", "A label such as La1 counts that element's sites, in the structure's order.", "The formation energy is relative to double hcp La, grey Sn and N₂ molecules."], "structure": {"cell": {"a": 5.158, "b": 25.805, "c": 4.977}, "sites": [["La", "2a", 0, 0, 0], ["La", "4i", 0, 0.201, 0], ["La", "4i", 0, 0.3988, 0], ["La", "4j", 0, 0.0958, 0.5], ["Sn", "2c", 0.5, 0, 0.5], ["Sn", "4j", 0, 0.31, 0.5], ["N", "4i", 0, 0.1034, 0]], "relaxed_in": "r²SCAN", "before_relaxation": {"source": "a calculated one from the Alexandria database", "space_group": "Cmmm", "cell": {"a": 5.153, "b": 25.697, "c": 4.993}, "sites": [["La", "2a", 0, 0, 0], ["La", "4i", 0, 0.2007, 0], ["La", "4i", 0, 0.3983, 0], ["La", "4j", 0, 0.0958, 0.5], ["Sn", "2c", 0.5, 0, 0.5], ["Sn", "4j", 0, 0.3083, 0.5], ["N", "4i", 0, 0.103, 0]]}}, "values": {"formation_energy_eV_per_atom": -1.078, "energy_above_hull_meV_per_atom": 38, "cohesive_energy_eV_per_atom": 4.98, "band_gap_eV": 0.0, "states_at_fermi_level_per_eV_per_atom": 0.56, "unenhanced_sommerfeld_coefficient_mJ_per_K2_per_mol_of_atoms": 1.31, "density_g_per_cm3": 6.8, "volume_Å3_per_atom": 27.6, "magnetic_order": "none", "formation_energy_with_spin_orbit_eV_per_atom": -1.08, "band_gap_with_spin_orbit_eV": 0.0, "states_at_fermi_level_with_spin_orbit_per_eV_per_atom": 0.56, "dimensions_of_bonding": 3, "is_polar": false, "nearest_neighbours_Å": {"La–N": 2.5, "La–Sn": 3.38}, "neighbours": {"La1, La3 and La4": "2 N at 2.50 to 2.67 Å (171 to 180° apart), 8 La at 3.51 to 3.68 Å and 4 Sn at 3.38 to 3.61 Å", "La2": "1 N at 2.52 Å, 6 Sn (4 at 3.59 and 2 at 3.76 Å) and 6 La (2 at 3.61, 2 at 3.64 and 2 at 3.68 Å)", "Sn1": "12 La (4 at 3.57, 4 at 3.58 and 4 at 3.61 Å) [cuboctahedron]", "Sn2": "10 La at 3.38 to 3.76 Å", "N": "6 La at 2.50 to 2.67 Å [NLa₆ octahedron, angles 86 to 94°]"}, "lowest_mixture_of_other_formulas": [{"formula": "La3SnN", "space_group": "Pm-3m", "share_of_atoms": 0.625, "formation_energy_eV_per_atom": -1.145, "structure_is_from": "the Materials Project"}, {"formula": "La6Sn3N2", "space_group": "I4/mmm", "share_of_atoms": 0.229, "formation_energy_eV_per_atom": -1.158, "structure_is_from": "Alexandria"}, {"formula": "La4Sn3", "space_group": "I-43d", "share_of_atoms": 0.146, "formation_energy_eV_per_atom": -0.931, "structure_is_by_analogy": true}], "energy_above_that_mixture_meV_per_atom": 38}, "notes_on_the_results": {"notes": ["Another structure of this formula, one from Alexandria in space group P2/m, is level with the crystal, and has nearly the same volume.", "No lower state came from starting with parallel spins. The first, coarse run had moments, which died in the relaxation."]}, "run_times": {"relaxation_and_ground_state": ["The learned potential PET-MAD, first guess at the structure, which DFT may not use (12 atoms): 13 s on 4 vCPUs (AMD EPYC).", "r²SCAN single point, 4 runs (12 atoms): from 16 s (100 k-points, light settings) to 41 s (100 k-points, spin-polarised, light settings) on 4 vCPUs (AMD EPYC), summing to 1.7 min.", "r²SCAN single point (12 atoms, 288 k-points): 16 s on 16 vCPUs (AMD EPYC).", "r²SCAN relaxation, 2 runs (12 atoms, 120 k-points, spin-polarised, 6 steps): 29 to 33 s each on 16 vCPUs (AMD EPYC).", "r²SCAN single point with band energies (12 atoms, 128 k-points, bands at 125 k-points): 23 s on 16 vCPUs (AMD EPYC).", "r²SCAN single point with density of states (12 atoms, 60 k-points, 480-point k-mesh for the density of states): 13 s on 16 vCPUs (AMD EPYC).", "r²SCAN+SOC single point with density of states (12 atoms, 60 k-points, 480-point k-mesh for the density of states): 53 s on 16 vCPUs (AMD EPYC).", "Together these used 52 vCPU-minutes."]}}